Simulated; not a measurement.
{"material": "amorphous SiO₂/largely crystalline HfO₂ with an oxide layer of Be", "family": "dipole layers between amorphous silica and largely crystalline hafnia", "design": {"dopant": "Be", "codopant": null, "share": 50}, "added_cations_1e14_per_cm2": {"Be": 7.26}, "method": "Learned potentials made this structure. NEP89 quenched the two films, and PET-MAD relaxed them, and then, with every mass set to 25 u, melted the middle of the stack at 5000 K, held it at 3200 K for 4.5 ps, cooled it to 1400 K in 9 ps and then to 100 K, and relaxed it. r²SCAN at 500 eV (PAW, Γ point, dipole correction) then relaxed it for up to 12 steps, towards 0.12 eV/Å. Atoms tagged 0 stayed where the potentials put them, and those tagged 2 moved as one body. The undoped stacks' and crystalline oxides' values were calculated beforehand in the DFT code, with the same PAW files. A threshold shift is the vacuum step of a blank, which is the same stack with a layer of HfO₂, less this stack's.", "check_against_measurements": "This method missed its check: for six elements, differences between mean shifts were 0.32 V off, where 0.25 was allowed and predicting no change gives 0.44. That supports a large change's direction, and not its size. The other quantities are unchecked. No measured shift was compared for Be.", "limits": "There is no silicon channel, gate metal or fixed charge, and the layer was put at the interface by hand. The potentials have no explicit long-range electrostatics. PET-MAD's energies favour large dipoles more than r²SCAN's do, so it probably exaggerates differences between layers. The slab's free faces can set its gap. The melt's height is fixed by an assumed volume for each oxide, which the added thickness mostly repeats.", "note": "This is one small glass. Its step scatters from glass to glass by 0.6 to 1.2 V, depending on the layer, so only the mean of many is a prediction. A state's shares are as the DFT code divides it among the atoms, and another division would give other shares.", "zero_of_the_shifts": "The blank only adds HfO₂ to HfO₂, which should shift nothing, yet its vacuum step lies 0.26 ± 0.05 V from that of the stack with no layer, for an unknown cause. So the zero of these shifts is unsure by about that much, and those from the blank were mostly more negative than the measured ones.", "threshold_shift_of_all_cells_V": {"mean": 0.151, "standard_error": 0.078, "cells": 127, "mean_from_the_stack_with_no_layer": 0.411}, "r2SCAN": {"vacuum_step_hafnia_less_silica_eV": -2.776, "slab_gap_eV": 3.333, "highest_filled_state_shares": {"O": 0.94, "Si": 0.04, "Hf": 0.01, "Be": 0.02}, "lowest_empty_state_shares": {"O": 0.39, "Si": 0.0, "Hf": 0.59, "Be": 0.02}, "threshold_shift_V": 1.136, "largest_force_left_eV_per_angstrom": 0.081, "dopants": {"Be": {"effective_coordination_number": 3.14, "oxygen_bond_angstrom": 1.566, "share_of_its_oxygens_on_Si": 0.45, "share_of_its_oxygens_on_Hf": 0.73}}, "Si_O_Si_bridges": 42, "oxygens_on_one_Si": 12, "O_O_bonds": 0}, "HSE06_on_that_structure": {"vacuum_step_hafnia_less_silica_eV": -2.941, "slab_gap_eV": 4.41}, "structure_from_the_learned_potentials": {"cell_angstrom": [10.5, 10.5, 28.0], "elements": "O O Si O Si O Si O O O O Si O Si O O Si O O O O O O Si O O O O Si O O O Si Si Si O O Si O O Si O Si O O Si Si O O Si O Si Si O Si Si O O O O O O O O O O O Si O O Si Si O O Hf Hf O O O Hf Hf O O O O Hf Hf O Hf O Hf Hf O O O O O O O Hf Hf O O O O O O O O O Hf Hf O O O Hf Hf O O Hf O Hf O O O O Hf O Hf Hf O Hf Hf O O O O O Hf O Hf O O O Be Be O Be O Be O Be O O O Be Be O Be O", "tags": "0000110011101101010100000011000010000101101100111010111101000110010010101112212211121221222121112122111121111221121212222122211122211222121212211111111111111111", "positions_angstrom": [[2.664, 7.051, 7.685], [5.564, 3.476, 8.157], [6.219, 0.589, 7.187], [2.446, 10.055, 9.097], [4.409, 3.786, 12.001], [9.704, 8.07, 16.666], [6.163, 3.412, 6.656], [1.375, 8.033, 5.652], [9.046, 0.266, 12.754], [6.787, 6.516, 10.399], [0.996, 3.496, 15.058], [8.824, 4.387, 7.474], [5.306, 5.109, 12.22], [5.187, 1.122, 13.407], [7.292, 1.156, 8.299], [9.109, 4.633, 14.33], [5.41, 6.345, 6.163], [3.832, 7.067, 10.038], [6.736, 7.254, 5.853], [9.814, 0.102, 9.442], [0.376, 8.959, 7.904], [8.032, 5.595, 8.154], [9.531, 3.603, 8.714], [0.558, 3.048, 8.736], [3.46, 4.846, 8.735], [6.916, 9.828, 6.452], [1.893, 1.624, 12.348], [7.496, 10.137, 10.598], [0.179, 8.973, 6.306], [4.008, 6.889, 5.469], [3.392, 2.081, 8.757], [5.607, 4.732, 5.839], [1.536, 3.087, 11.801], [7.649, 8.38, 6.644], [3.836, 6.4, 8.612], [9.908, 4.815, 6.334], [5.872, 1.86, 6.19], [9.128, 9.343, 13.534], [5.21, 6.528, 7.761], [0.755, 8.766, 10.546], [0.165, 4.501, 14.046], [7.77, 8.082, 8.255], [6.165, 6.478, 11.911], [9.298, 7.044, 10.058], [9.162, 8.438, 6.007], [3.307, 0.58, 8.134], [7.929, 6.802, 9.256], [10.347, 9.669, 14.584], [10.373, 1.605, 16.83], [0.934, 4.253, 6.228], [2.819, 4.104, 12.036], [4.21, 3.451, 9.02], [8.279, 0.672, 9.537], [0.161, 5.234, 16.984], [0.748, 9.724, 9.26], [7.84, 0.723, 11.804], [0.987, 2.714, 5.607], [4.748, 3.236, 10.536], [1.383, 4.032, 7.758], [1.86, 5.415, 5.595], [4.829, 0.07, 7.883], [1.136, 2.998, 10.224], [8.295, 1.864, 10.714], [2.594, 0.757, 6.679], [7.766, 3.491, 6.675], [4.665, 2.636, 13.146], [0.278, 0.039, 5.799], [2.464, 6.873, 6.065], [5.152, 7.73, 12.213], [0.528, 1.597, 7.988], [10.326, 7.575, 11.185], [1.073, 1.298, 6.458], [4.874, 5.283, 16.85], [10.05, 6.996, 18.952], [8.651, 8.485, 18.216], [2.479, 8.758, 22.111], [1.008, 8.761, 20.717], [2.579, 3.618, 18.159], [8.979, 8.769, 20.51], [2.48, 1.756, 22.11], [0.974, 7.135, 16.296], [9.57, 8.207, 12.484], [6.761, 8.67, 17.324], [1.333, 0.009, 22.531], [2.384, 6.911, 17.844], [2.48, 5.254, 22.108], [10.396, 3.507, 20.995], [2.473, 7.869, 15.239], [7.733, 5.259, 22.095], [3.778, 7.006, 22.48], [5.142, 7.008, 21.005], [3.709, 1.783, 18.395], [3.776, 0.007, 22.486], [4.991, 3.593, 18.95], [2.561, 0.036, 14.523], [1.409, 9.302, 17.175], [8.979, 1.758, 20.513], [7.829, 0.303, 17.766], [1.011, 5.256, 20.712], [5.14, 0.008, 21.007], [3.707, 5.387, 18.384], [2.79, 7.504, 12.676], [4.972, 10.431, 18.812], [5.452, 7.779, 14.973], [3.725, 8.762, 20.525], [4.773, 7.174, 18.781], [7.64, 6.54, 18.189], [2.638, 1.484, 16.596], [7.523, 6.384, 15.445], [6.255, 8.759, 20.711], [5.144, 3.507, 21.004], [0.99, 3.34, 16.982], [5.478, 1.932, 17.321], [6.257, 1.756, 20.718], [7.765, 8.958, 14.272], [10.398, 7.008, 20.993], [3.86, 8.524, 14.015], [9.03, 7.011, 22.463], [6.587, 0.006, 22.529], [7.732, 8.759, 22.096], [8.983, 5.26, 20.51], [3.418, 8.84, 18.339], [1.332, 3.508, 22.531], [9.028, 0.011, 22.473], [3.729, 1.755, 20.524], [4.09, 9.673, 16.607], [0.962, 0.154, 15.761], [0.717, 6.38, 11.702], [7.734, 1.757, 22.101], [10.394, 0.011, 20.998], [3.777, 3.504, 22.48], [5.993, 10.495, 16.919], [8.99, 1.732, 18.4], [6.257, 5.259, 20.71], [6.588, 3.512, 22.526], [1.335, 7.005, 22.526], [2.436, 0.097, 18.945], [9.028, 3.51, 22.466], [9.131, 5.257, 18.404], [3.729, 5.254, 20.524], [6.145, 6.809, 16.72], [1.011, 1.759, 20.716], [6.589, 7.01, 22.524], [10.15, 10.411, 18.895], [1.075, 10.141, 18.454], [3.782, 7.443, 11.455], [10.256, 3.43, 18.806], [8.049, 5.659, 14.195], [7.734, 3.382, 18.105], [3.616, 0.526, 15.66], [5.143, 0.743, 15.02], [2.71, 0.617, 13.025], [0.915, 5.995, 14.313], [4.161, 10.496, 12.782], [7.293, 6.519, 13.08], [6.182, 3.137, 18.02], [1.538, 6.596, 12.933], [6.646, 1.058, 12.808], [6.998, 7.619, 14.322], [0.342, 3.801, 12.602]]}, "structure_after_r2SCAN": {"cell_angstrom": [10.5, 10.5, 28.0], "elements": "O O Si O Si O Si O O O O Si O Si O O Si O O O O O O Si O O O O Si O O O Si Si Si O O Si O O Si O Si O O Si Si O O Si O Si Si O Si Si O O O O O O O O O O O Si O O Si Si O O Hf Hf O O O Hf Hf O O O O Hf Hf O Hf O Hf Hf O O O O O O O Hf Hf O O O O O O O O O Hf Hf O O O Hf Hf O O Hf O Hf O O O O Hf O Hf Hf O Hf Hf O O O O O Hf O Hf O O O Be Be O Be O Be O Be O O O Be Be O Be O", "tags": "0000110011101101010100000011000010000101101100111010111101000110010010101112212211121221222121112122111121111221121212222122211122211222121212211111111111111111", "positions_angstrom": [[2.664, 7.051, 7.685], [5.564, 3.476, 8.157], [6.219, 0.589, 7.187], [2.446, 10.055, 9.097], [4.412, 3.88, 11.982], [9.825, 8.18, 16.555], [6.163, 3.412, 6.656], [1.375, 8.033, 5.652], [9.132, 0.363, 12.719], [6.795, 6.541, 10.374], [1.138, 3.634, 14.96], [8.824, 4.387, 7.474], [5.302, 5.203, 12.21], [5.278, 1.262, 13.328], [7.292, 1.156, 8.299], [9.196, 4.736, 14.301], [5.41, 6.345, 6.163], [3.861, 7.079, 10.031], [6.736, 7.254, 5.853], [9.814, 0.1, 9.426], [0.376, 8.959, 7.904], [8.032, 5.595, 8.154], [9.531, 3.603, 8.714], [0.558, 3.048, 8.736], [3.46, 4.846, 8.735], [6.916, 9.828, 6.452], [1.929, 1.689, 12.352], [7.511, 10.224, 10.635], [0.179, 8.973, 6.306], [4.008, 6.889, 5.469], [3.392, 2.081, 8.757], [5.607, 4.732, 5.839], [1.558, 3.14, 11.777], [7.649, 8.38, 6.644], [3.836, 6.4, 8.612], [9.908, 4.815, 6.334], [5.872, 1.86, 6.19], [9.212, 9.43, 13.476], [5.21, 6.528, 7.761], [0.77, 8.793, 10.536], [0.246, 4.617, 13.974], [7.77, 8.082, 8.255], [6.194, 6.541, 11.881], [9.308, 7.048, 10.056], [9.162, 8.438, 6.007], [3.307, 0.58, 8.134], [7.947, 6.806, 9.24], [10.464, 9.737, 14.504], [10.505, 1.729, 16.695], [0.934, 4.253, 6.228], [2.822, 4.18, 12.017], [4.21, 3.451, 9.02], [8.299, 0.7, 9.518], [0.328, 5.345, 16.881], [0.754, 9.736, 9.242], [7.922, 0.843, 11.779], [0.987, 2.714, 5.607], [4.75, 3.269, 10.544], [1.383, 4.032, 7.758], [1.86, 5.415, 5.595], [4.829, 0.07, 7.883], [1.158, 3.001, 10.214], [8.386, 1.93, 10.652], [2.594, 0.757, 6.679], [7.766, 3.491, 6.675], [4.694, 2.761, 13.152], [0.278, 0.039, 5.799], [2.464, 6.873, 6.065], [5.197, 7.81, 12.187], [0.528, 1.597, 7.988], [10.349, 7.599, 11.154], [1.073, 1.298, 6.458], [5.056, 5.36, 16.752], [10.221, 7.109, 18.829], [8.801, 8.608, 18.102], [2.635, 8.872, 21.982], [1.164, 8.875, 20.588], [2.748, 3.724, 18.031], [9.135, 8.883, 20.381], [2.637, 1.87, 21.981], [1.106, 7.236, 16.194], [9.611, 8.252, 12.462], [6.892, 8.785, 17.272], [1.489, 0.123, 22.402], [2.539, 7.013, 17.748], [2.636, 5.368, 21.979], [10.552, 3.621, 20.866], [2.645, 7.928, 15.185], [7.889, 5.373, 21.966], [3.934, 7.12, 22.352], [5.299, 7.122, 20.876], [3.879, 1.882, 18.258], [3.933, 0.121, 22.357], [5.161, 3.695, 18.831], [2.698, 0.074, 14.433], [1.538, 9.418, 17.054], [9.136, 1.872, 20.384], [8.01, 0.416, 17.584], [1.168, 5.37, 20.583], [5.297, 0.122, 20.878], [3.861, 5.488, 18.256], [2.818, 7.664, 12.612], [5.132, 10.551, 18.697], [5.567, 7.899, 14.925], [3.881, 8.876, 20.396], [4.934, 7.278, 18.66], [7.798, 6.656, 18.093], [2.774, 1.578, 16.486], [7.667, 6.529, 15.38], [6.411, 8.873, 20.582], [5.3, 3.621, 20.876], [1.149, 3.442, 16.868], [5.649, 2.032, 17.196], [6.413, 1.87, 20.589], [7.845, 9.079, 14.231], [10.554, 7.122, 20.864], [3.972, 8.627, 13.93], [9.186, 7.125, 22.334], [6.743, 0.12, 22.4], [7.888, 8.873, 21.968], [9.139, 5.374, 20.381], [3.55, 8.941, 18.223], [1.489, 3.622, 22.402], [9.184, 0.125, 22.344], [3.885, 1.869, 20.395], [4.225, 9.795, 16.523], [1.081, 0.264, 15.639], [0.759, 6.418, 11.671], [7.891, 1.871, 21.972], [10.551, 0.125, 20.869], [3.933, 3.618, 22.352], [6.158, 10.592, 16.782], [9.136, 1.854, 18.256], [6.413, 5.373, 20.582], [6.744, 3.626, 22.397], [1.491, 7.119, 22.397], [2.585, 0.198, 18.839], [9.184, 3.624, 22.337], [9.292, 5.383, 18.272], [3.885, 5.368, 20.395], [6.281, 6.926, 16.648], [1.167, 1.873, 20.587], [6.745, 7.124, 22.395], [10.314, 10.543, 18.778], [1.231, 10.264, 18.324], [3.823, 7.542, 11.412], [10.414, 3.541, 18.684], [8.135, 5.761, 14.135], [7.883, 3.498, 17.973], [3.741, 0.593, 15.572], [5.245, 0.822, 14.923], [2.828, 0.698, 12.939], [1.001, 6.109, 14.241], [4.284, 10.634, 12.66], [7.338, 6.597, 13.037], [6.331, 3.263, 17.865], [1.606, 6.711, 12.861], [6.76, 1.279, 12.785], [7.095, 7.722, 14.261], [0.35, 3.86, 12.553]]}, "run_times": ["melt and quench of 2 cells with the learned potential PET-MAD, 64 runs (160 atoms): 2,552 to 5,423 s each on 4 vCPUs (AMD EPYC, Intel Xeon).", "r²SCAN relaxation, 127 runs (160 atoms): 100 to 763 s each on 16 vCPUs (AMD EPYC, Intel Xeon).", "HSE06 single point, 4 runs (160 atoms): 381 to 795 s each on 16 vCPUs (AMD EPYC, Intel Xeon)."]}